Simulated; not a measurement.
{"formula": "Ta2NiGe", "space_group": "P2_1/m", "property": "plasma frequency and Fermi velocity", "method": {"name": "r²SCAN", "program": "The DFT code and BoltzTraP2 26.3.1", "known_error": "In our tests on 28 metals, its plasma frequencies missed the measured ones by 13% in the median and were mostly too high, most of all in the magnets Fe and FeSn, at 1.7 and 2.6 times the measured."}, "notes": ["BoltzTraP2 interpolated the bands from 1245 irreducible k-points. The sums over the Fermi surface are at 300 K, without spin–orbit coupling. The plasma frequency is Drude's, unscreened. All electrons are taken to have one mean free path λ, which isn't calculated. Correlations that make electrons heavier are left out."], "structure": {"cell": {"a": 5.118, "b": 3.608, "c": 7.044, "beta": 110.03}, "sites": [["Ta", "2e", 0.1886, 0.25, 0.4281], ["Ta", "2e", 0.1971, 0.25, 0.9185], ["Ni", "2e", 0.6548, 0.25, 0.2913], ["Ge", "2e", 0.6474, 0.25, 0.7861]], "relaxed_in": "r²SCAN", "starting_structure": "a calculated one from the Alexandria database"}, "values": {"plasma_frequency_eV": 3.76, "rms_fermi_velocity_1e5_m_per_s": 3.46, "resistivity_times_mean_free_path_1e-16_ohm_m2": 12.6, "lowest_plasma_frequency_eV": 3.24, "highest_plasma_frequency_eV": 4.59, "resistivity_times_mean_free_path_along_best_axis_1e-16_ohm_m2": 8.56, "resistivity_times_mean_free_path_along_worst_axis_1e-16_ohm_m2": 17.6}, "ground_state": {"method": "r²SCAN", "program": "dft", "energy_above_hull_meV_per_atom": 64, "magnetic_order": "none"}, "notes_on_the_results": {"notes": ["The plasma frequency is 4.59 eV along b, 3.30 at 3° from the normal to the bc plane and 3.24 at 3° from c, with a root mean square of 3.76. On their own k-mesh, these sums have 0.69 states per eV and atom at the Fermi level.", "The resistivity times λ is 8.56 × 10⁻¹⁶ Ω m² along b, 15.6 at 15° from the normal to the bc plane and 17.6 at 15° from c, with a harmonic mean of 12.6."]}, "run_times": {"this_property": ["r²SCAN single point with band energies, 5 runs (8 atoms, 336 k-points): from 7 s (bands at 180 k-points) to 34 s (bands at 1,245 k-points) on 16 vCPUs, summing to 78 s.", "BoltzTraP2, band interpolation and Boltzmann transport, 3 runs (8 atoms): from 3 s (5 bands, 180 irreducible k-points) to 7 s (6 bands, 1,245 irreducible k-points) on 4 vCPUs (Intel Xeon), summing to 13 s.", "Together these used 22 vCPU-minutes."]}}